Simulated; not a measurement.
{"formula": "Sc6NiRu2", "space_group": "Fmmm", "property": "Mössbauer parameters", "of": {"nucleus": "99Ru"}, "method": {"name": "r²SCAN", "program": "dft", "known_error": "In our tests its isomer shifts missed 11 measured ones by 0.06 mm/s on average, of a range of 1.9."}, "notes": ["The parameters are for atoms at rest. Velocities are for the γ ray of 89.4 keV. The coupling is eQVzz, for the excited level's tabulated quadrupole moment Q of +231 mb (Stone, IAEA, INDC(NDS)-0833, 2021).", "The hyperfine field rests on the calculated magnetic order, leaves out its orbital and dipolar parts, which can be as large, and isn't given as a value. In our tests on two oxides, with parallel spins, it was 0.9 and 2.9 times the measured one.", "The isomer shift is against Ru metal, from the density at the nucleus by a straight line that is fitted to the measured shifts of 11 sites. Four of those are complex ions, which we calculated in salts of our own choice. We haven't compared this nucleus's calculated couplings with measured ones.", "The gradients are those of the magnetic state, whose order, uneven filling of the orbitals or slight distortion can give a site a gradient or an asymmetry that the structure's symmetry forbids.", "The remaining notes are on the crystal's structure and ground state.", "r²SCAN can give a metal moments that are too large, or that the real one lacks, and can choose the wrong order."], "structure": {"cell": {"a": 4.533, "b": 11.455, "c": 13.603}, "sites": [["Sc", "8h", 0, 0.3656, 0], ["Sc", "16m", 0, 0.1342, 0.1667], ["Ni", "4a", 0, 0, 0], ["Ru", "8i", 0, 0, 0.3347]], "relaxed_in": "r²SCAN", "starting_structure": "a calculated one from the Alexandria database"}, "values": {"sites": {"Ru": {"isomer_shift_mm_per_s": 0.1, "quadrupole_coupling_mm_per_s": 0.28, "Vzz_1e21_V_per_m2": 3.63, "asymmetry": 0.08, "Vzz_axis": "along b", "contact_hyperfine_field_T": null}}}, "ground_state": {"method": "r²SCAN", "program": "dft", "energy_above_hull_meV_per_atom": 38, "magnetic_order": "ferromagnetic"}, "notes_on_the_results": {"notes": ["At Ru the calculation gives a contact hyperfine field of +31.9 T, counted as positive along the crystal's net spin moment.", "By Löwdin's projections, Ru's d orbitals hold 7.59 electrons, and dxy + dx²−y² − (dxz + dyz)/2 − dz² is −0.06, with z along the axis of Vzz. These counts move charge from anions to cations, so they compare only between sites with like neighbours, and to about 0.03 electron. A positive imbalance makes Vzz more positive, but uneven p orbitals, which aren't counted, often outweigh it."]}, "run_times": {"this_property": ["r²SCAN single point with electric field gradients, 2 runs (9 atoms, spin-polarised): 60 s (1,029 k-points) and 2.0 min (2,187 k-points) on 16 vCPUs (AMD EPYC).", "r²SCAN single point (9 atoms, 640 k-points, spin-polarised): 49 s on 16 vCPUs (AMD EPYC).", "Together these used 62 vCPU-minutes."]}}